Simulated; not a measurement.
{"formula": "Rb2VIBr5", "space_group": "Imm2", "property": "magnetic ground state among collinear orders", "method": {"name": "r²SCAN+U+rVV10 (U = 1 eV on V)", "program": "dft", "known_error": "On oxides and halides with a U in our tests, it told rightly whether a magnet has a net moment or is an antiferromagnet in 158 of 184, missed measured ordered moments by 0.3 μB on average, and gave an order to 10 of 11 that really have none. Its competing phases and elements may have used any of our builds. Put on one zero, their energies agreed within 0.13 meV per atom in nine of ten, but about one magnetic run in fifty ended in another state."}, "notes": ["The moments are spins alone, and a site's is that within a sphere whose radius is about 0.4 of its atom's shortest bond.", "A label such as Br2 counts that element's sites, in the structure's order.", "The values with spin–orbit coupling rest on a further run, with no atom moved and the spins started along c. All the others leave it out.", "The ground state's two gaps alone don't show whether spin–orbit coupling has inverted the bands.", "In our tests on five chlorides and bromides, the gap in r²SCAN with a U was up to 1.5 eV too narrow.", "With spin–orbit coupling a gap in r²SCAN+U+rVV10 is usually too narrow, unless the bands are inverted, so it needn't be nearer the real one than the gap without.", "A U can give moments to a compound with one d electron that really has none, as it does the metal SrVO₃, and VO₂, whose ions really pair.", "With a U, an order of the d orbitals can distort a crystal far more than it really does."], "caution": "Some of these results are doubtful; see the notes after them.", "structure": {"cell": {"a": 7.35, "b": 7.384, "c": 10.728}, "sites": [["Rb", "2a", 0, 0, 0], ["Rb", "2a", 0, 0, 0.4983], ["V", "2b", 0, 0.5, 0.2453], ["I", "2b", 0, 0.5, 0.5014], ["Br", "2b", 0, 0.5, 0.0113], ["Br", "8e", 0.2371, 0.2623, 0.2497]], "relaxed_in": "r²SCAN+U+rVV10 (U = 1 eV on V)", "starting_structure": "a calculated one from the Alexandria database"}, "values": {"magnetic_order": "ferromagnetic", "kind_of_order_is_decided_in_this_method": false, "net_moment_μB_per_formula_unit": 1.0, "magnetisation_T": 0.04, "site_moments_μB": {"V": 1.11, "I": -0.04, "Br2": -0.03}, "with_spin_orbit": {"sizes_of_spin_moments_μB": {"V": 1.12}, "net_spin_moment_μB_per_formula_unit": 1.01}, "without_it_on_the_same_k_points": {"sizes_of_spin_moments_μB": {"V": 1.11}, "net_spin_moment_μB_per_formula_unit": 1.0}, "list_of_orders": [{"order": "parallel spins", "energy_meV_per_magnetic_atom": 0}, {"order": "spins opposed in all of the V–V pairs at 7.35 Å, none at 7.38 Å and half at 7.48 Å", "energy_meV_per_magnetic_atom": 0.4}, {"order": "spins opposed in all of the V–V pairs at 7.35 Å, all at 7.38 Å and half at 7.48 Å", "energy_meV_per_magnetic_atom": 0.5}, {"order": "spins opposed in none of the V–V pairs at 7.35 Å, all at 7.38 Å and half at 7.48 Å", "energy_meV_per_magnetic_atom": 0.5}]}, "ground_state": {"method": "r²SCAN+U+rVV10", "program": "dft", "energy_above_hull_meV_per_atom": 69}, "notes_on_the_results": {"notes": ["By their coarse meshes of k-points, the list's energies can be several meV off.", "The crystal's structure is within 0.1 Å of space group I4mm.", "The crystal's relaxation began in space group I4mm with 9 atoms in the primitive cell, and didn't keep that symmetry.", "The magnetic order is undecided, since the lowest states are too close to rank with confidence. One of them has opposed spins and no net moment, and the values are for another. The spins lie 7.3 Å or more apart and hardly couple, so they would be paramagnetic at all but the lowest temperatures.", "This is the lowest state found from six collinear starts. The list's distances and energies, per V, are from rougher runs with fewer k-points, on the structure relaxed from parallel spins. With the full k-points, and relaxed only where that promised a gain, the best other state lies 0.4 meV per V higher. The gap depends on the order: in r²SCAN+U+rVV10 and on the same k-points, another state, with opposed spins and no net moment, has a gap that is 0.14 eV wider. The list leaves out further states, from +0.9 up.", "The electrons with a U may settle in several states, and this is the lowest that a search found in this cell. The orbitals with a U have less symmetry than the starting structure, and the atoms were free to follow. A run that starts from free atoms' orbitals, with high parallel spins, ends instead in a metal. That lies 22 meV per atom above the lowest state that a search of the orbitals finds, with both on a starting guess that a learned potential had relaxed and DFT hadn't."]}}